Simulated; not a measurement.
{"formula": "Mg7SBr12", "space_group": "R-3", "property": "orbital make-up of the electronic states", "method": {"name": "r²SCAN+rVV10, with Löwdin's projections of the states", "program": "our DFT code", "known_error": "In our tests on 61 crystals, our DFT code and VASP agreed within 0.05 eV on a centre and 1 point on a share nine times in ten, but another choice of orbitals often changes a share by 10 to 60% of itself, and typically moves a centre by 0.1 eV, or by 0.3 for an early metal's d and 0.7 for a metal's p."}, "notes": ["Our DFT code projects the states on free atoms' orbitals, made orthogonal by Löwdin's method, and our own script averages over energy, so counts and shares are approximate.", "A shell's centre is the mean energy of the middle 80% of its filled states, over all its element's atoms, and its marks are the means around their 10% and 90% points. Its count includes its share of the bonds, so a formally empty shell has one too.", "Energies are from the valence-band top, and states are counted down to −17 eV. A shell may have gaps between its marks, so its centre is a mean and needn't be a level. Weight in a distant band can pull a mark far out, and the centre too.", "The shares of the highest filled and the lowest empty state are means over any states that are degenerate with them. Those within 0.3 eV can differ, since a flatter band nearby can outweigh that state.", "These states are calculated without spin–orbit coupling, which would split Br 4p.", "The remaining notes are on the crystal's structure and ground state.", "The gap of a halide in r²SCAN+rVV10 is typically 25 to 35% too narrow, by our tests."], "caution": "Some of these results are doubtful; see the notes after them.", "values": {"filled_shells": {"S 3p": {"electrons_per_atom": 5.5, "centre_eV": -1.48, "lower_mark_eV": -3.5, "upper_mark_eV": -0.4}, "Br 4p": {"electrons_per_atom": 5.7, "centre_eV": -1.64, "lower_mark_eV": -3.3, "upper_mark_eV": -0.4}}, "shares_within_0.3_eV_of_the_valence_band_top_percent": {"Br 4p": 92, "S 3p": 7, "the rest": 1}, "shares_within_0.3_eV_of_the_conduction_band_bottom_percent": {"Br 4p": 10, "the rest": 89}, "shares_of_the_highest_filled_state_percent": {"Br 4p": 95, "S 3p": 5, "the rest": 1}, "shares_of_the_lowest_empty_state_percent": {"Br 4p": 7, "the rest": 93}}, "structure": {"cell": {"a": 13.708, "c": 9.335}, "sites": [["Mg", "3a", 0, 0, 0], ["Mg", "18f", 0.0507, 0.1771, 0.3359], ["S", "3b", 0, 0, 0.5], ["Br", "18f", 0.028, 0.5863, 0.1617], ["Br", "18f", 0.0527, 0.1754, 0.8301]], "relaxed_in": "r²SCAN+rVV10", "starting_structure": "a calculated one from the Alexandria database"}, "ground_state": {"method": "r²SCAN+rVV10", "program": "our DFT code", "energy_above_hull_meV_per_atom": 42, "magnetic_order": "none"}, "notes_on_the_results": {"notes": ["The rest of the states lies in shells that aren't named, such as most elements' outer s, or in no orbital, as between the atoms. At the conduction-band bottom it is so large that the named shells are a poor description. Most metals' empty p shells aren't projected on, so their neighbours' counts and shares take in part of that weight."]}, "run_times": {"this_property": ["Our DFT code, r²SCAN+rVV10 single point with density of states (20 atoms, 4×4×4 k-mesh, 8×8×8 k-mesh for the density of states): 41 s on 16 vCPUs (Intel Xeon)."]}}